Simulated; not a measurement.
{"formula": "SrMgBi2", "space_group": "P4/nmm", "property": "optical response and colour of a metal", "method": {"name": "r²SCAN+rVV10", "program": "dft", "known_error": "In our tests on 21 metals, its reflectance near 633 nm missed the measured one by 4 percentage points in the median, but by 19 to 28 in copper, TiN and AuAl₂, and in an earlier test by 38 in VN."}, "notes": ["The spectrum is that of independent particles, without local fields or spin–orbit coupling. The free electrons' damping isn't calculated, but taken as 0.1 eV. The transitions between bands are smeared by 0.1 eV, and their lifetimes, which would smooth peaks and dips, are left out.", "A reflectance is a flat surface's at normal incidence, and the colour is that of its mirror reflection in daylight. They and ε are means over polarisations. The film is free-standing and has that mean ε, and the sunlight is AM1.5G. The sphere is far smaller than the wavelength, and a value for a range is a mean over photon energy. The dip is the lowest clear local minimum from 390 to 750 nm, and its place is only rough.", "The lowest plasmon is taken as the first energy at which ε₁ rises through zero with an ε₂ under 2, or under 5 if that zero is sharp. The strongest peak of energy loss can lie far higher."], "structure": {"origin_choice": 2, "cell": {"a": 4.599, "c": 11.947}, "sites": [["Sr", "2c", 0.25, 0.25, 0.2775], ["Mg", "2a", 0.75, 0.25, 0], ["Bi", "2b", 0.75, 0.25, 0.5], ["Bi", "2c", 0.25, 0.25, 0.8438]], "relaxed_in": "r²SCAN+rVV10", "starting_structure": "a calculated one from the Alexandria database"}, "values": {"unscreened_plasma_energy_of_free_electrons_eV": 4.7, "least_unscreened_plasma_energy_over_polarisations_eV": 0.3, "polarisation_of_plasmon_and_onset": "across c", "lowest_plasmon_eV": 1.69, "interband_onset_eV": null, "width_of_clear_window_above_plasmon_eV": 0.0, "reflectance_percent": {"450 nm": 45, "550 nm": 32, "633 nm": 26, "650 nm": 25}, "permittivity_at_633_nm": {"ε1": 9.0, "ε2": 4.1}, "dip_in_reflectance": {"wavelength_nm": 700, "reflectance_percent": 20}, "interband_ε2": {"0.5 eV": 0.91, "0.75 eV": 0.89, "1 eV": 1.1, "1.25 eV": 1.1, "1.5 eV": 1.2, "2 eV": 4.1, "3 eV": 14, "5 eV": 7.3}, "colour_CIELAB": {"L*": 63, "a*": -1, "b*": -15, "C*": 15}, "sunlight_absorbed_by_an_opaque_piece_percent": 51, "daylight_through_a_10_nm_film_percent": 48, "width_of_hyperbolic_range_eV": 1.29, "absorption_of_a_small_sphere_in_water_um2_per_um3": {"400 to 700 nm": 8.8, "700 to 1350 nm": 14}, "mean_interband_ε2_from_800_to_2500_nm": 1.1}, "ground_state": {"method": "r²SCAN+rVV10", "program": "dft", "energy_above_hull_meV_per_atom": 11, "magnetic_order": "none"}, "notes_on_the_results": {"notes": ["The free electrons' plasma energy is 4.70 eV (5.8 across c and 0.3 along c). The plasmon is given for light polarised across c, where the crystal conducts best. With the transitions between bands, the lowest plasmon lies at 1.69 eV, where that polarisation's ε₁ rises through zero and ε₂, with the free electrons' part, is 1.9. By axis, the lowest plasmons are: 1.69 eV across c and none under 8 eV (a zero at 3.65 eV is too damped) along c.", "Up to 8 eV, the mean ε₂ of the transitions between bands has local peaks of 1.6 at 0.9 eV, 18 at 2.8 eV and 18 at 3.3 eV. For light polarised across c, the ε₂ of the transitions between bands is already over 1 at 0.3 eV, the lowest energy that is looked at, so no onset is given. But it falls under 1 higher up. Counting only energies below 5 eV, it stays there longest from 1.06 eV, and that stretch ends at 1.31 eV. It is over 1 at the plasmon, so no clear window, in which it would stay under 1, opens there.", "At 633 nm, by axis, ε is 4.5 + 3.3i across c and 18 + 5.7i along c. Depending on the polarisation, it reflects 19% across c and 40% along c, a contrast of 21 points.", "Between 0.5 and 5 eV, a small sphere of it in water absorbs with its most prominent peak at 1.53 eV, where its cross-section for each volume is 55 μm² per μm³ and ε is −3.4 + 2.0i for the polarisation that absorbs most. By 5 eV that cross-section has risen further, to 75. The sphere's plasmon needs ε₁ near −3.5 and a small ε₂.", "From 0.3 eV, the lowest energy that is looked at, to 1.59 eV the crystal is hyperbolic: ε₁ is negative for one polarisation and positive for another, and in both larger in size than ε₂. The loss matters least at 0.72 eV, where ε is −55 + 9.7i across c and 13 + 0.31i along c. Its upper end is set by the negative ε₁, and just beyond it ε is −1.8 + 1.9i across c.", "The remaining notes are on the crystal's structure and ground state.", "Spin–orbit coupling takes the ground state's density of states at the Fermi level from 0.23 to 0.31 per eV per atom."]}, "run_times": {"this_property": ["r²SCAN+rVV10 single point with independent-particle optics (8 atoms, 256 k-points, 128-point k-mesh for the optics, 130 bands, k·p interpolation between the k-points): 1.8 min on 4 vCPUs (AMD EPYC)."]}}